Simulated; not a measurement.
{"formula": "TlBiMgBr6", "space_group": "P-31c", "property": "Bader charges", "method": {"name": "r²SCAN+rVV10, with Bader's analysis of the density", "program": "our DFT code", "known_error": "In our tests on over 100 crystals, our DFT code's and VASP's mean charges of an element differed by 0.01 e in the median, and by about 0.3 e at most, in perchlorates, where our DFT code's match a calculation with all the electrons."}, "notes": ["A Bader charge is not an oxidation state: in a salt it's usually smaller, and in an alloy it also counts how the atoms share the space.", "Our own script averages the atoms' charges, and gives any maximum of the density on a bond between two like atoms of a non-metal or metalloid to those atoms.", "The values leave out spin–orbit coupling.", "The remaining notes are on the crystal's structure and ground state.", "Without spin–orbit coupling, the gap in r²SCAN+rVV10 of a compound of Pb, Bi or Po can be far wider than the real one, as it is in PbTe and Bi₂Te₃.", "With spin–orbit coupling a gap in r²SCAN+rVV10 is usually too narrow, so it needn't be nearer the real one than the gap without."], "structure": {"cell": {"a": 7.17, "c": 13.883}, "sites": [["Tl", "2b", 0, 0, 0], ["Bi", "2c", "1/3", "2/3", 0.25], ["Mg", "2d", "2/3", "1/3", 0.25], ["Br", "12i", 0.0198, 0.3813, 0.6349]], "relaxed_in": "r²SCAN+rVV10", "starting_structure": "a calculated one from the Alexandria database"}, "values": {"mean_charges_e": {"Tl": 0.73, "Bi": 1.54, "Mg": 1.72, "Br": -0.66}, "mean_basin_volumes_Å3": {"Tl": 32.8, "Bi": 22.1, "Mg": 6.0, "Br": 40.3}}, "ground_state": {"method": "r²SCAN+rVV10", "program": "our DFT code", "energy_above_hull_meV_per_atom": 34, "magnetic_order": "none"}, "notes_on_the_results": {"notes": ["The basins leave out 2% of the cell, where the density is under 0.001 electrons per bohr³."]}, "run_times": {"this_property": ["Our DFT code, r²SCAN+rVV10 single point with Bader charges (18 atoms, 75 k-points): 7 s on 16 vCPUs (AMD EPYC)."]}}